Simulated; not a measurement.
{"formula": "SrNi2V2O8", "space_group": "R-3", "property": "refractive index and optical absorption", "method": {"name": "r²SCAN+U by independent particles, moved to HSE06's gap, without excitons, local fields, phonons or spin–orbit coupling", "program": "dft", "known_error": "We have no test on magnets, and in our tests on 54 other crystals with direct gaps over 1.2 eV, it missed the refractive index measured below the gap by 3% on average."}, "notes": ["In a magnet one shift for all transitions is crude, and those within an ion's own shell, which colour many such crystals, are missing.", "The onsets share the error of HSE06's gap. In our tests on 44 magnetic insulators of 3d metals, HSE06 missed the measured gap, mostly an edge of absorption, by 0.7 eV on average, and was usually too wide.", "Coordinates of k are in the reciprocal axes of the conventional cell.", "The remaining notes are on the crystal's structure and ground state.", "In our tests on oxides of divalent Mn or Ni, the gap in r²SCAN with a U was mostly too narrow, by up to 1.8 eV.", "r²SCAN+U can choose the wrong magnetic order, or give one to a crystal that really has none."], "values": {"refractive_index_at_long_wavelengths": 2.11, "electronic_permittivity": 4.44, "refractive_index_at_589_nm": 2.17, "refractive_index_at_589_nm_by_polarisation": {"across c": 2.17, "along c": 2.19}, "birefringence_at_long_wavelengths": 0.031, "birefringence_at_589_nm": 0.027, "abbe_number": 23, "onset_of_direct_absorption_at_1_per_μm_eV": 4.19, "onset_above_band_gap_eV": 0.0, "onset_of_direct_absorption_at_10_per_μm_eV": 4.58, "direct_absorption_at_589_nm_per_μm": 0, "efficiency_of_an_ideal_solar_cell_0.5_μm_thick_by_direct_absorption_percent": 0.0}, "structure": {"cell": {"a": 4.999, "c": 21.489}, "sites": [["Sr", "3a", 0, 0, 0], ["Ni", "6c", 0, 0, 0.1706], ["V", "6c", 0, 0, 0.4208], ["O", "6c", 0, 0, 0.3438], ["O", "18f", 0.0092, 0.3264, 0.1112]], "relaxed_in": "r²SCAN+U (U = 2.4 eV on Ni and 1 eV on V)", "starting_structure": "a calculated one from the Open Quantum Materials Database"}, "ground_state": {"method": "r²SCAN+U", "program": "dft", "energy_above_hull_meV_per_atom": 27, "magnetic_order": "antiferromagnetic"}, "notes_on_the_results": {"notes": ["Every transition is moved up by 1.05 eV, which makes the least direct gap 4.19 eV, as in HSE06. That is also its band gap.", "The transition across r²SCAN+U's least direct gap, at a point near k = (0.32, 0.33, 0.1), is weak: its Kane energy 2|p|²/m is 0.29 eV, as a mean over polarisations (0.43 across c and 0.01 along c). The first transition at that point whose mean Kane energy is 1 eV or more lies 2.72 eV higher.", "Some polarisation reaches 1 per μm at 4.19 eV, and at 4.30 eV all of them do, a spread of 0.11 eV. By axis, it is first reached at 4.19 eV across c and 4.30 eV along c.", "Up to 11 eV, the mean ε₂, smoothed by 0.1 eV, has 5 peaks, of which the lowest in energy and the most prominent are 4.3 at 5.0 eV, 4.1 at 5.5 eV, 6.1 at 7.3 eV and 5.7 at 8.7 eV.", "The remaining notes are on the crystal's structure and ground state.", "The crystal lies 27 meV per atom above another structure of this formula, a measured one (COD 2002120) in space group I4_1cd."]}, "run_times": {"this_property": ["HSE06 single point with band energies (13 atoms, 32 k-points, bands at 3 k-points, spin-polarised): 40 s on 16 vCPUs (AMD EPYC).", "r²SCAN+U single point with independent-particle optics (13 atoms, 256 k-points, 121 bands, k·p interpolation between the k-points, spin-polarised): 88 s on 16 vCPUs (AMD EPYC).", "r²SCAN+U single point with independent-particle optics (13 atoms, 256 k-points, 1 k-point for the optics, 45 empty bands, spin-polarised): 38 s on 16 vCPUs (AMD EPYC).", "Together these used 44 vCPU-minutes."]}}